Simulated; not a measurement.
{"film": "amorphous In–Ga–Zn oxide (In:Ga:Zn = 1:4:1)", "defect": "an oxygen vacancy", "method": "Plane-wave PAW DFT in VASP 6.6.1, with the potentials In_d, Ga_d_GW, Zn, O and H, at 450 eV, in a periodic amorphous cell of about 72 metal atoms, made self-consistent at the one k-point (¼, ¼, ¼). Each run begins with a rough one in PBEsol, which in a charged cell gives a BRMIX warning, as it starts from neutral atoms. Every run is a single point at a structure that r²SCAN relaxed in our DFT code, in a cell that a learned potential had quenched. A defect's structure is a minimum from a search about one site. It needn't be the lowest there, nor its charge the stable one. The cell has one defect for about 100 O, and a uniform background cancels any charge. Its O are matched to the perfect film's by the least movement, which also names any vacant site, and a distance from the defect is from the nearest of that site and its H. The O K edge is the absorption of X-rays by one O's 1s electron, in the dipole approximation, as the mean of three polarisations. The cell is made self-consistent, without spin, with a whole 1s electron or half of one taken from that O and from the cell, in the meta-GGA r²SCAN or LAK. With that density held, the empty levels are found at four special k-points. A line's energy is its level, plus the cost in total energy of the whole hole in the same functional, plus one constant for each method, which puts crystalline ZnO's highest peak at 537.6 eV, the median of seven published spectra, which span 1.1 eV. Lines are Gaussians, 1 eV wide at half height, and there are no vibrations or excitations of a second electron. Everything is for 528 to 548 eV. The edge is where the cross-section first reaches 0.25 Mb, the mean energy is weighted by it, and a peak is a maximum that stands out by 3% of the highest. An initial-state shift is the depth of r²SCAN's 1s level with no hole, less the mean in the perfect cell. For that, the levels of the half of the atoms that lie furthest from the defect are aligned with the perfect cell's. The O is the hydroxyl's, or at a vacancy the one within 4 Å whose level the vacancy changes most, up or down. It's compared with the O at the same site of the perfect film. A film's spectrum would be the mean over all its O. In, Ga and Zn count as bonded to O within 2.65, 2.35 and 2.5 Å, and to H within 2.45, 2.2 and 2.25, and H to O within 1.3.", "film's_making": "The film is modelled by 8 cubic, periodic and stoichiometric cells of 174 atoms, with no surface and no hydrogen of their own. A learned potential cooled each from a melt, at 10 K/ps from 1,900 to 700 K, at no pressure. r²SCAN relaxed the cells to zero pressure, though a cube keeps a shear stress of about 1 GPa, and aged them: it put a vacancy (neutral, and +2) or a proton at each O, or a hydride beside each metal atom, relaxed, undid that and relaxed again, and kept any form that was over 0.04 eV lower with no O–O or metal–metal bond. A wider search can still find lower ones. A sputtered or ALD film isn't made so, and its structure may differ.", "known_errors": "At three sites in r²SCAN with a whole hole, a 3×3×3 mesh in place of the four k-points changed the cross-section by 1% on average, and moved the edge and peaks by at most 0.1 eV, though a faint peak can come or go. No larger cell was tried, and no second code has repeated a spectrum.", "lab_check": "Six measured peaks of crystalline β-Ga₂O₃, In₂O₃ and Mg(OH)₂ were compared with our nearest ones. On the scale that we had fixed beforehand, from the highest peaks of ZnO and MgO, r²SCAN's with a whole hole were 1.0 eV off on average, or 30% of the peaks' spacing, which misses our bar of 15%. That matched different peaks of MgO, so after seeing the spectra we set the scale here on ZnO alone. On it the miss is 0.5 eV (15%) with a whole hole in either functional, which is no fresh test. Half a hole does as well on the oxides, but gives no separate first peak in the hydroxide. The heights weren't checked, and we found no measured spectrum of a film like these or of a defect.", "series": "O K edges: oxygen vacancies in amorphous In–Ga–Zn oxide (In:Ga:Zn = 1:4:1)", "cell": {"name": "cell 6, site 126", "atoms_with_no_defect": "In12 Ga48 Zn12 O102", "side_Å": 13.08, "film's_density_g/cm³": 5.53}, "charge": "0", "metals_about_the_vacant_site_in_the_perfect_film": "Ga2Zn", "atoms_within_4_Å_of_the_defect_or_described_below,_by_their_numbers_in_this_cell,_xyz_in_Å": "the vacant site: 0.00 0.00 0.00; Ga 48: -1.25 0.44 -0.82; Zn 68: 0.57 1.15 1.09; Ga 22: 1.31 -0.56 -1.66; O 118: 2.36 0.56 -0.59; O 148: -0.27 -0.16 -2.59; Ga 58: -1.58 -0.98 1.85; O 142: -0.53 0.32 2.59; O 152: -2.62 -0.06 0.61; O 160: 1.19 -2.36 -1.27; O 116: -1.00 -2.54 1.10; O 101: -1.63 2.22 -1.42; O 134: -2.60 -0.55 -1.93; In 10: 1.05 -3.08 0.77; O 150: 0.43 3.24 0.75; O 109: 2.65 -1.74 1.18; O 100: 2.31 1.58 1.95; Ga 31: 3.62 -0.46 0.31; O 168: 0.86 2.82 -2.25; Ga 54: -0.50 3.65 -0.86; Zn 61: -0.05 1.55 -3.50; O 166: 2.35 0.05 -3.13", "about_this_form": ["In r²SCAN this form's highest filled level lies 0.3 to 0.7 eV under the conduction edge. "], "O": "atom 118", "is": "the most changed O within 4 Å", "neighbours_(and_how_many_O_each_metal_has)": "Ga at 1.85 Å (4 O), Ga at 1.87 Å (4 O), In at 2.28 Å (6 O)", "from_the_defect_Å": 2.49, "in_the_perfect_film": "Ga at 1.81 Å (4 O), Ga at 1.92 Å (5 O), In at 2.15 Å (6 O)", "moved_from_there_Å": 0.21, "initial-state_shift_in_r²SCAN_eV": 0.2, "of_which_the_change_from_the_perfect_film_eV": 0.49, "absorption_in_the_perfect_film": {"cross-section_in_Mb_at_every_0.5_eV_from_528_eV": {"r²SCAN, whole hole": "0.00 0.00 0.00 0.00 0.00 0.01 0.03 0.08 0.18 0.36 0.57 0.80 1.12 1.25 0.99 0.78 0.76 0.77 0.74 0.66 0.56 0.49 0.50 0.56 0.62 0.58 0.51 0.49 0.50 0.51 0.54 0.50 0.45 0.43 0.40 0.38 0.34 0.33 0.34 0.35 0.36", "r²SCAN, half a hole": "0.00 0.00 0.00 0.00 0.00 0.02 0.05 0.11 0.19 0.30 0.42 0.60 0.91 1.17 1.13 0.98 0.91 0.93 0.98 0.89 0.72 0.61 0.62 0.70 0.73 0.66 0.61 0.59 0.60 0.66 0.67 0.60 0.56 0.53 0.50 0.43 0.39 0.39 0.39 0.40 0.42", "LAK, whole hole": "0.00 0.00 0.00 0.00 0.00 0.01 0.04 0.09 0.19 0.37 0.56 0.77 1.09 1.20 0.97 0.79 0.77 0.76 0.71 0.61 0.52 0.46 0.47 0.54 0.59 0.54 0.48 0.47 0.49 0.51 0.53 0.49 0.45 0.43 0.40 0.37 0.34 0.33 0.33 0.34 0.35"}, "peaks_in_eV_(and_Mb)": {"r²SCAN, whole hole": "534.4 (1.26), 540.0 (0.62), 543.0 (0.54)", "r²SCAN, half a hole": "534.6 (1.19), 537.0 (0.98), 539.8 (0.73), 542.8 (0.68)", "LAK, whole hole": "534.4 (1.21), 540.0 (0.59), 542.9 (0.53)"}, "edge_eV": {"r²SCAN, whole hole": 532.23, "r²SCAN, half a hole": 532.27, "LAK, whole hole": 532.18}, "mean_energy_eV": {"r²SCAN, whole hole": 538.76, "r²SCAN, half a hole": 539.1, "LAK, whole hole": 538.76}}, "absorption_with_the_defect": {"cross-section_in_Mb_at_every_0.5_eV_from_528_eV": {"r²SCAN, whole hole": "0.00 0.00 0.00 0.00 0.00 0.00 0.04 0.13 0.26 0.47 0.71 1.05 1.31 1.16 0.84 0.72 0.71 0.66 0.63 0.65 0.60 0.54 0.57 0.58 0.55 0.46 0.38 0.41 0.48 0.54 0.52 0.48 0.47 0.47 0.43 0.39 0.36 0.33 0.31 0.31 0.32", "r²SCAN, half a hole": "0.00 0.00 0.00 0.00 0.00 0.03 0.09 0.17 0.27 0.39 0.57 0.90 1.25 1.32 1.12 0.92 0.82 0.80 0.85 0.81 0.69 0.66 0.72 0.75 0.67 0.52 0.48 0.53 0.61 0.62 0.59 0.58 0.58 0.56 0.51 0.45 0.40 0.37 0.35 0.36 0.38", "LAK, whole hole": "0.00 0.00 0.00 0.00 0.00 0.01 0.06 0.16 0.28 0.48 0.70 1.03 1.26 1.08 0.79 0.69 0.68 0.66 0.63 0.61 0.54 0.50 0.54 0.57 0.54 0.44 0.37 0.39 0.48 0.54 0.50 0.47 0.47 0.47 0.42 0.38 0.35 0.32 0.31 0.30 0.32"}, "peaks_in_eV_(and_Mb)": {"r²SCAN, whole hole": "534.1 (1.32), 539.4 (0.58), 542.6 (0.54)", "r²SCAN, half a hole": "534.3 (1.34), 537.1 (0.85), 539.4 (0.75), 542.3 (0.63)", "LAK, whole hole": "534.0 (1.26), 539.5 (0.57), 542.5 (0.54)"}, "edge_eV": {"r²SCAN, whole hole": 531.96, "r²SCAN, half a hole": 531.9, "LAK, whole hole": 531.89}, "mean_energy_eV": {"r²SCAN, whole hole": 538.56, "r²SCAN, half a hole": 538.76, "LAK, whole hole": 538.55}}, "change_from_the_perfect_film_eV": {"edge": {"r²SCAN, whole hole": -0.27, "r²SCAN, half a hole": -0.37, "LAK, whole hole": -0.29}, "mean energy": {"r²SCAN, whole hole": -0.21, "r²SCAN, half a hole": -0.34, "LAK, whole hole": -0.21}}, "run_times": ["r²SCAN ground state, with core levels and field gradients, in VASP, 2 runs (173 to 174 atoms): 579 to 623 s each on 16 vCPUs (Intel Xeon).", "r²SCAN single point with a core hole, and its absorption at that density, in VASP, 2 runs (173 to 174 atoms): 2,308 to 2,461 s each on 16 vCPUs (AMD EPYC, Intel Xeon).", "r²SCAN single point with half a core hole, and its absorption at that density, in VASP, 2 runs (173 to 174 atoms): 2,449 to 2,469 s each on 16 vCPUs (AMD EPYC, Intel Xeon).", "LAK single point with a core hole, and its absorption at that density, in VASP, 2 runs (173 to 174 atoms): 1,965 to 4,700 s each on 16 vCPUs (AMD EPYC).", "LAK ground state, with core levels and field gradients, in VASP, 2 runs (173 to 174 atoms): 725 to 875 s each on 16 vCPUs (Intel Xeon)."]}